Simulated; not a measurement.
{"property": "core-level binding energies and their shifts (XPS)", "surface": "β-Si₃N₄(0001) with 6.0 NH₂ and 6.0 NH per nm²", "species": "BuOH (butanol), adsorbed whole. No atom of it is within bonding distance of the surface. It donates 1 hydrogen bond and accepts 1 hydrogen bond.", "structure_from": "r²SCAN+rVV10 in our DFT code relaxed it, after a search with a learned potential. It's the lowest structure found in which the adsorbate stays whole, and its reactions, which may lead lower, weren't searched for. In that functional it lies at -0.71 eV from the clean slab and the free adsorbate.", "series": ["Core levels after adsorption of water and the alcohols, ROH, on β-Si₃N₄(0001) with 6.0 NH₂ and 6.0 NH per nm², changing the group R", "Core levels after adsorption of butyl compounds, BuX, on β-Si₃N₄(0001) with 6.0 NH₂ and 6.0 NH per nm², changing the head group X", "Core levels after adsorption of BuOH on the metals, nitrides and oxides that meet in selective deposition, changing the surface"], "slab": "The slab was cut from the bulk crystal, with five atomic planes. Its lowest layers are held at the bulk's places, and their cut bonds are capped with H. Its top was annealed with the learned potential PET-MAD-S 1.6, and r²SCAN+rVV10 then chose among several forms. Here its cell has 45 Si, 69 N, 55 H, 4 C and O in all, on 1.50 nm², which makes 0.67 of the added species per nm². The crystal's own narrow channels run straight through the slab, to its held back.", "definition": "A binding energy is the energy that takes one electron out of that atom's core shell, with the other electrons relaxed and the nuclei held, as in the main line of an X-ray photoelectron spectrum (XPS). It counts from the clean face's vacuum level, with the substrate's own lines held where they are on the clean face, as spectra are aligned in practice. A measured spectrum counts from the sample's Fermi level, and so lies several eV lower, so it's the distances between the lines here, the substrate's included, that compare with one. A shift is this line less the other, so that a positive one is a higher binding energy. Its initial-state part is the change in the depth of the shell's Kohn–Sham level without a hole, and its final-state part is the rest, which is negative where the hole is better screened. Satellites, multiplets and vibrations are left out.", "method": "Plane-wave PAW DFT in VASP 6.6.1, in r²SCAN, HSE06 and PBEsol, all on that one structure, with a cutoff of 450 eV, real-space projectors, Gaussian smearing of 0.05 eV, the Γ point, and the Coulomb kernel cut off across the vacuum. The PAW files are Si_GW, N_GW, H, C and O. Each energy is the difference of two self-consistent total energies, with and without the hole (ΔSCF). The hole is spherical and has no spin, and the rest of the core is frozen. The runs have no spin. The electron leaves the slab. Our own classical correction turns the thin slab, with a hole in every cell, into a thick solid with one hole. It treats the hole as a charge in a layered dielectric (after Komsa and Pasquarello, Phys. Rev. Lett. 110, 095505, 2013), whose permittivity is the slab's own answer to a field in r²SCAN. With a hole the bands' fillings are held, with few or no empty bands, so VASP's warnings of too few bands and of their order are expected. The energy is minimised until a step gains under 3 meV, or for at most 16 steps (twice, if those still gain over 30), in PBEsol from the ground state's orbitals, and then in each other functional from the last one's. That aims at the state which grows out of the ground state, though where the hole pulls an empty level down, electrons can drift into it. Charges are Bader's, from critic2, and count the hole's own. They're only a rough guide to a shift, since a hole makes its atom's basin swell, and the border between two atoms of one element moves easily. So a species' gain of Bader electrons overstates what the hole draws from the slab, most of all where its atom is bonded to the surface. A bond here is a distance within about 0.4 Å of the sum of two covalent radii.", "scale": "The calculation gives only differences, so each functional is made to match one measured line of each element, which no shift depends on: O 1s at 539.9 eV in H2O gas (as given by Ozaki et al., 2016); C 1s at 290.84 eV in CH4 gas (as given by Wang and Chong, 2025); N 1s at 405.52 eV in NH3 gas (as given by Jana and Herbert, 2023); Si 2p3/2 at 107.1 eV in SiH4 gas (our estimate from the 107.3 eV that Ozaki et al., 2016 give for Si 2p, which we take for the doublet's centre).", "known_errors": "Our lab check was on OH, water and small molecules on oxides, half of them on TiO₂. r²SCAN missed 14 measured shifts between two lines of one element in one sample by 0.30 eV on average, or 11% of their mean size (HSE06 by 0.31 eV and PBEsol by 0.29 eV), and by 1.1 at most, and had the right sign in 14 of the 14 of 0.2 eV or more. It missed 4 distances between lines of unlike elements by 0.34 eV on average, or 0.16% (HSE06 by 0.26 eV and PBEsol by 0.53 eV), and by 0.5 at most. That met our own marks. It had no case like this one, with such a species on this sort of substrate, so these values' errors may be larger. On the molecules by which we chose the PAW files, r²SCAN's shifts differed on average from those of all-electron PySCF, whose whole core relaxes, by 0.03 eV for O (2%; 8 molecules; 0.05 eV in the final-state part alone), 0.05 eV for C (1%; 10 molecules; 0.03 eV in the final-state part alone), 0.04 eV for N (1%; 8 molecules; 0.02 eV in the final-state part alone) and 0.18 eV for Si (7%; 6 molecules; 0.11 eV in the final-state part alone). In tests on a few insulators and semiconductors, a line moved by 0.03 eV on average and 0.16 at most with the holes twice as far apart, at the same coverage (21 holes, in PBEsol); by 0.03 eV on average and 0.10 at most with a thicker slab (9 holes, in PBEsol); by 0.01 eV on average and 0.08 at most with a finer k-mesh (15 holes, in PBEsol); by 0.03 eV on average and 0.13 at most with a cutoff of 600 eV and exact projectors (9 holes, in r²SCAN). Between our thin slabs of one compound, the distance of the substrate's own lines from each other varies by up to about 0.4 eV (0.7 in SrTiO₃). No shift of a surface species from a free molecule was checked against measurements, and such a one also has the error of the face's vacuum level. The lines are for this coverage, and include the field of the species in the other cells. In three PBEsol tests outside metals, a quarter of the coverage moved a line by 0.14 to 0.37 eV, or 14 to 27% of the species' change to the vacuum level. A line also depends on its structure: bonds 0.02 Å shorter moved one molecule's Hf 4f by 0.22 eV.", "substrate": {"about": "Its own lines are of a hole on one atom near the clean slab's middle, which is only 4 Å under its outermost atoms, moved by their initial-state shifts to the mean of that element's atoms there.", "binding_energy_eV": {"Si 2p3/2": {"r²SCAN": 104.67, "HSE06": 104.68, "PBEsol": 104.55}, "N 1s": {"r²SCAN": 400.42, "HSE06": 400.44, "PBEsol": 400.55}}, "standard_deviation_of_those_atoms'_levels_in_r²SCAN_eV": {"Si": 0.05, "N": 0.1}, "electronic_permittivity_in_the_slab's_middle_in_r²SCAN": 4.0, "change_of_the_vacuum_level_from_the_clean_face's_in_r²SCAN_eV": 0.18}, "lines": [{"line": "O 1s", "atom": "O1", "which_is": "O in BuOH (which has no bond to the surface), bonded to H and C", "atoms_like_it_with_itself": 1, "bond_lengths_ang": {"H": [0.99], "C": [1.42]}, "hydrogen_bonds": ["accepted from N, 2.15 Å from the H", "donated to N, 1.83 Å from the H"], "height_over_the_clean_face's_outermost_heavy_atom_ang": 2.0, "binding_energy_eV": {"r²SCAN": 536.12, "HSE06": 536.1, "PBEsol": 536.15}, "shifts": [{"from": "free BuOH's O bonded to H and C", "eV": {"r²SCAN": -2.52, "HSE06": -2.54, "PBEsol": -2.56}, "initial-state_part_in_r²SCAN_eV": -0.96, "final-state_part_in_r²SCAN_eV": -1.56}], "in_r²SCAN": {"bader_charge_without_and_with_the_hole_e": [-1.22, -0.75], "species'_gain_of_bader_electrons_with_the_hole": 0.13, "correction_for_the_hole's_images_already_included_eV": 2.43}}, {"line": "C 1s", "atom": "C2", "which_is": "C in BuOH (which has no bond to the surface), bonded to 2 H, O and C", "atoms_like_it_with_itself": 1, "bond_lengths_ang": {"H": [1.09, 1.1], "O": [1.42], "C": [1.52]}, "height_over_the_clean_face's_outermost_heavy_atom_ang": 3.2, "binding_energy_eV": {"r²SCAN": 290.49, "HSE06": 290.52, "PBEsol": 290.46}, "shifts": [{"from": "free BuOH's C bonded to 2 H, O and C", "eV": {"r²SCAN": -1.6, "HSE06": -1.61, "PBEsol": -1.64}, "initial-state_part_in_r²SCAN_eV": -0.6, "final-state_part_in_r²SCAN_eV": -1.0}], "in_r²SCAN": {"bader_charge_without_and_with_the_hole_e": [0.57, -0.55], "species'_gain_of_bader_electrons_with_the_hole": 0.09, "correction_for_the_hole's_images_already_included_eV": 2.57}}, {"line": "C 1s", "atom": "C3", "which_is": "C in BuOH (which has no bond to the surface), bonded to 3 H and C", "atoms_like_it_with_itself": 1, "bond_lengths_ang": {"H": [1.09, 1.09, 1.09], "C": [1.52]}, "height_over_the_clean_face's_outermost_heavy_atom_ang": 2.6, "binding_energy_eV": {"r²SCAN": 289.2, "HSE06": 289.21, "PBEsol": 289.17}, "shifts": [{"from": "free BuOH's C bonded to 3 H and C", "eV": {"r²SCAN": -1.23, "HSE06": -1.23, "PBEsol": -1.29}, "initial-state_part_in_r²SCAN_eV": -0.2, "final-state_part_in_r²SCAN_eV": -1.03}], "in_r²SCAN": {"bader_charge_without_and_with_the_hole_e": [0.03, -1.12], "species'_gain_of_bader_electrons_with_the_hole": 0.06, "correction_for_the_hole's_images_already_included_eV": 2.51}}, {"line": "C 1s", "atom": "C4", "which_is": "C in BuOH (which has no bond to the surface), bonded to 2 H and 2 C", "atoms_like_it_with_itself": 2, "bond_lengths_ang": {"H": [1.1, 1.1], "C": [1.52, 1.53]}, "height_over_the_clean_face's_outermost_heavy_atom_ang": 3.6, "binding_energy_eV": {"r²SCAN": 289.22, "HSE06": 289.25, "PBEsol": 289.24}, "shifts": [{"from": "free BuOH's C bonded to 2 H and 2 C (the mean of 2 such atoms, at 290.44 eV in r²SCAN, which lie from 290.39 to 290.48)", "eV": {"r²SCAN": -1.22, "HSE06": -1.22, "PBEsol": -1.26}, "initial-state_part_in_r²SCAN_eV": -0.31, "final-state_part_in_r²SCAN_eV": -0.91}], "in_r²SCAN": {"bader_charge_without_and_with_the_hole_e": [0.02, -1.07], "species'_gain_of_bader_electrons_with_the_hole": 0.06, "range_of_the_like_atoms'_initial-state_shifts_from_this_one_eV": [0.0, 0.14], "correction_for_the_hole's_images_already_included_eV": 2.61}}], "agreement_of_the_functionals": {"shifts_whose_sign_they_agree_on": 4, "shifts_whose_sign_they_disagree_on": 0, "their_mean_span": "0.05 eV, or 3% of the shifts' mean size"}, "structure": {"about": "In Å, with z along the outward normal. The atoms with lines are numbered, and the rest of the species and the slab's nearest atoms follow.", "cell_ang": [[13.158, 0.0, 0.0], [-6.579, 11.395, 0.0], [0.0, 0.0, 24.0]], "atoms": ["O1 0.00 0.00 0.00", "C2 -0.65 0.16 1.25", "C3 -3.72 -0.37 0.62", "C4 -1.47 -1.07 1.62", "C -2.59 -1.38 0.63", "H -3.36 0.64 0.42", "H -4.46 -0.60 -0.16", "H -4.24 -0.35 1.58", "H -2.14 -1.46 -0.37", "H -2.99 -2.38 0.84", "H -1.89 -0.92 2.62", "H -0.79 -1.92 1.69", "H -1.28 1.06 1.24", "H 0.12 0.32 2.01", "H -0.57 0.44 -0.68", "N -1.76 1.14 -1.88", "H 1.75 0.57 -1.12", "H -2.46 0.41 -1.78", "H -2.69 -1.50 -2.62", "H 0.12 -2.06 -1.11", "H -3.28 -3.12 -1.65", "H -2.27 2.01 -1.81", "N 0.17 -0.31 -3.25", "Si -0.87 1.05 -3.39", "H -4.84 -3.24 -1.15", "N 0.07 -2.67 -1.92", "H -5.70 -1.37 -2.74", "N -4.24 -3.02 -1.93", "H -6.87 0.15 -1.80", "N -2.18 -1.72 -3.46", "N 2.27 0.83 -1.95", "H -0.22 -3.61 -1.70", "H 0.90 2.36 -2.76", "N -6.50 1.08 -1.95", "H -6.56 1.63 -1.11", "H -4.45 1.53 -2.76", "Si -0.48 -1.90 -3.36", "N 0.14 2.43 -3.43"]}, "run_times": ["the ground state of a slab in VASP, in PBEsol and then r²SCAN and then HSE06, with its answer to a field (174 atoms): 1,680 s on 16 vCPUs (AMD EPYC).", "a core hole of a slab in VASP, in PBEsol and then r²SCAN and then HSE06, 4 runs (174 atoms): 1,022 to 1,168 s each on 16 vCPUs (AMD EPYC)."]}